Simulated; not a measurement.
{"formula": "Na2ZnGe2Se6", "space_group": "I4/mcm", "property": "an insulator's quasiparticle gap, with spin–orbit coupling", "method": {"name": "G₀W₀ with spin–orbit coupling, starting from the crystal as relaxed in r²SCAN+rVV10", "program": "dft", "run_in": "G₀W₀ with spin–orbit coupling", "as_run": ["G₀W₀ from r²SCAN, by the DFT code, on the structure that r²SCAN+rVV10 relaxed in the DFT code, with the screening's full dependence on frequency and without phonons. Each band edge is then moved as spin–orbit coupling moves it in r²SCAN."], "by_quantity": ["band gap, least direct gap: G₀W₀ from r²SCAN, plus r²SCAN's shift by spin–orbit coupling"], "in_general": "One step of many-body perturbation theory corrects the band edges, usually r²SCAN's. With elements beyond Ni, each then moves as spin–orbit coupling moves it in r²SCAN. Excitons and phonons are left out. On 23 heavy-atom crystals it missed measured gaps by 0.2 eV on average and 0.9 at worst, mostly too wide. Beyond those, CsF's was 0.8 too narrow. Copper's filled d levels make gaps about 1 eV too narrow, probably partly because our basis is incomplete. The DFT code calculates the quasiparticle levels, and r²SCAN's with and without the coupling. Our own scripts extrapolate the first in plane waves and k-points, interpolate them onto the crystal's denser bands, and add the coupling's effect.", "caveats": ["No parameter was fitted to measurement, but r²SCAN is G₀W₀'s usual start here because it came nearest to measured gaps in tests, which may have included this crystal."]}, "notes": ["G₀W₀ from r²SCAN, by the DFT code, on the structure that r²SCAN+rVV10 relaxed in the DFT code, with the screening's full dependence on frequency and without phonons. Each band edge is then moved as spin–orbit coupling moves it in r²SCAN."], "caution": "Some of these results are doubtful; see the notes after them.", "values": {"band_gap_by_G₀W₀_plus_r²SCAN's_shift_by_spin–orbit_coupling_in_eV": 2.75, "least_direct_gap_by_G₀W₀_plus_r²SCAN's_shift_by_spin–orbit_coupling_in_eV": 2.94, "excess_of_the_least_direct_gap_over_the_band_gap_by_G₀W₀_plus_r²SCAN's_shift_by_spin–orbit_coupling_in_eV": 0.19}, "structure": {"cell": {"a": 7.745, "c": 18.72}, "sites": [["Na", "8f", 0, 0, 0.1163], ["Zn", "4b", 0, 0.5, 0.25], ["Ge", "8g", 0, 0.5, 0.0857], ["Se", "8h", 0.164, 0.664, 0], ["Se", "16l", 0.1691, 0.6691, 0.3379]], "relaxed_in": "r²SCAN+rVV10", "starting_structure": "a measured one from the Crystallography Open Database"}, "notes_on_the_results": {"notes": ["Band gap in G₀W₀, with spin–orbit coupling: 2.75 eV, indirect, from a point near k = (0.24, 0.24, 0) to the zone-boundary point k = (0, 0, 1). The least direct gap is 2.94 eV, at the zone-boundary point k = (0, 0, 1). Here k is in the reciprocal axes of the conventional cell. Without the coupling the band gap is 2.77 eV. The steps and the error that follow are of that gap.", "In r²SCAN without rVV10, G₀W₀'s two edge states lie 1.66 eV apart. With bare exact exchange in place of r²SCAN's exchange and correlation they would lie 8.0 eV apart, so screening takes back 5.3 eV. The quasiparticles' weights Z are 0.77 at the top and 0.78 at the bottom.", "Convergence: 9 k-points, with the screening and the empty bands cut off at 100 eV, give an unconverged 2.73 eV. Extrapolating the mesh, from 4 and 9 points, changes that by +0.04 eV. Extrapolating the basis, by runs with harder PAW files and cutoffs of up to 260 eV on a coarser mesh, and by a remainder that is fitted to higher cutoffs in small cells, changes it by +0.01 eV. An edge lies between the mesh's points, where the correction is interpolated. The numerical error is about ±0.06 eV, mostly from the basis."], "on_the_method": {"caveats": ["An edge lies between the mesh's points, where the correction is interpolated. The numerical error is about ±0.06 eV, mostly from the basis."], "uncertainty_of_the_calculation": {"band gap": "0.06 eV"}}}, "run_times": {"this_calculation": ["G₀W₀@r²SCAN quasiparticle energies with their ground state, 3 runs (22 atoms): from 22 s (1 k-point, 1,429 bands, 100 eV screening cutoff) to 67 s (4 k-points, 1,429 bands, 100 eV screening cutoff) on 4 vCPUs (AMD EPYC), summing to 2.5 min.", "G₀W₀@r²SCAN quasiparticle energies with their ground state, 2 runs (22 atoms): 29 s (9 k-points, 1,429 bands, 100 eV screening cutoff) and 41 s (1 k-point, 2,864 bands, 165 eV screening cutoff) on 16 vCPUs.", "G₀W₀@r²SCAN quasiparticle energies with their ground state (22 atoms, 1 k-point, 5,507 bands, 260 eV screening cutoff): 3.1 min on 60 vCPUs (AMD EPYC).", "r²SCAN+rVV10 single point with band energies, 2 runs (22 atoms, 3×3×3 k-mesh, bands at 2 k-points): 13 to 17 s each on 4 vCPUs (AMD EPYC).", "r²SCAN single point, 2 runs (22 atoms): 15 s (3×3×3 k-mesh) and 26 s (75 k-points) on 4 vCPUs (AMD EPYC).", "r²SCAN single point with band energies, 2 runs (22 atoms, 3×3×3 k-mesh): 7 s (bands at 17 k-points) and 13 s (bands at 41 k-points) on 16 vCPUs (AMD EPYC).", "r²SCAN single point with band energies (22 atoms, 3×3×3 k-mesh, bands at 2 k-points): 12 s on 4 vCPUs (AMD EPYC).", "r²SCAN+SOC single point with band energies (22 atoms, 3×3×3 k-mesh, with a search for the band edges over many further k-points): 36 s on 16 vCPUs (Intel Xeon).", "Together these used 3.9 vCPU-hours."]}}